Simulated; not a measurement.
{"material": "amorphous SiO₂/largely crystalline HfO₂ with an oxide layer of 75% Pb and 25% Ta", "family": "dipole layers between amorphous silica and largely crystalline hafnia", "design": {"dopant": "Pb", "codopant": "Ta", "share": 25}, "added_cations_1e14_per_cm2": {"Pb": 5.44, "Ta": 1.81}, "method": "Learned potentials made this structure. NEP89 quenched the two films, and PET-MAD relaxed them, and then, with every mass set to 25 u, melted the middle of the stack at 5000 K, held it at 3200 K for 4.5 ps, cooled it to 1400 K in 9 ps and then to 100 K, and relaxed it. r²SCAN at 500 eV (PAW, Γ point, dipole correction) then relaxed it for up to 12 steps, towards 0.12 eV/Å. Atoms tagged 0 stayed where the potentials put them, and those tagged 2 moved as one body. The undoped stacks' and crystalline oxides' values were calculated beforehand in the DFT code, with the same PAW files. A threshold shift is the vacuum step of a blank, which is the same stack with a layer of HfO₂, less this stack's.", "check_against_measurements": "This method missed its check: for six elements, differences between mean shifts were 0.32 V off, where 0.25 was allowed and predicting no change gives 0.44. That supports a large change's direction, and not its size. The other quantities are unchecked. No measured shift was compared for Pb.", "limits": "There is no silicon channel, gate metal or fixed charge, and the layer was put at the interface by hand. The potentials have no explicit long-range electrostatics. PET-MAD's energies favour large dipoles more than r²SCAN's do, so it probably exaggerates differences between layers. The slab's free faces can set its gap. The melt's height is fixed by an assumed volume for each oxide, which the added thickness mostly repeats.", "note": "This is one small glass. Its step scatters from glass to glass by 0.6 to 1.2 V, depending on the layer, so only the mean of many is a prediction. A state's shares are as the DFT code divides it among the atoms, and another division would give other shares.", "zero_of_the_shifts": "The blank only adds HfO₂ to HfO₂, which should shift nothing, yet its vacuum step lies 0.26 ± 0.05 V from that of the stack with no layer, for an unknown cause. So the zero of these shifts is unsure by about that much, and those from the blank were mostly more negative than the measured ones.", "threshold_shift_of_all_cells_V": {"mean": -0.718, "standard_error": 0.073, "cells": 128, "mean_from_the_stack_with_no_layer": -0.453}, "r2SCAN": {"vacuum_step_hafnia_less_silica_eV": 0.189, "slab_gap_eV": 3.211, "highest_filled_state_shares": {"Si": 0.0, "O": 0.95, "Hf": 0.05, "Pb": 0.0, "Ta": 0.0}, "lowest_empty_state_shares": {"Si": 0.03, "O": 0.43, "Hf": 0.01, "Pb": 0.53, "Ta": 0.0}, "threshold_shift_V": -2.591, "largest_force_left_eV_per_angstrom": 0.074, "dopants": {"Pb": {"effective_coordination_number": 2.9, "oxygen_bond_angstrom": 2.301, "share_of_its_oxygens_on_Si": 0.36, "share_of_its_oxygens_on_Hf": 0.57}, "Ta": {"effective_coordination_number": 4.21, "oxygen_bond_angstrom": 1.898, "share_of_its_oxygens_on_Si": 0.11, "share_of_its_oxygens_on_Hf": 0.67}}, "Si_O_Si_bridges": 40, "oxygens_on_one_Si": 16, "O_O_bonds": 0}, "structure_from_the_learned_potentials": {"cell_angstrom": [10.5, 10.5, 30.0], "elements": "Si O O O O O Si Si Si O O Si O O O O Si O Si O O Si Si O O O Si O O Si O O Si Si O Si O Si O O Si Si Si O O O O O Si O O O O O O O O O Si O O O Si O Si O Si O O O Si O Hf Hf Hf O O O O O O O O O O O O Hf Hf Hf O O Hf Hf Hf O Hf Hf O Hf Hf O O O O O Hf O O O Hf Hf O Hf O O O Hf O Hf O O O O O O O O Hf O O O O O O Hf Hf Hf O Hf O O O O O O Pb Pb O O Pb O O O Ta Pb O O Ta Pb O Pb O", "tags": "1110001011101001010110000001010001111000110010010101001010110110100101012222112221122111111211222121212111221111211122122111122222122121222111221111111111111111111", "positions_angstrom": [[8.73, 4.135, 11.035], [9.048, 5.441, 10.079], [4.39, 10.14, 10.101], [1.648, 9.165, 5.838], [3.771, 7.743, 5.46], [7.476, 1.032, 6.101], [3.476, 1.599, 14.652], [8.667, 5.42, 8.514], [5.613, 6.282, 17.977], [1.52, 4.112, 12.462], [5.34, 3.48, 11.576], [5.131, 8.196, 6.247], [0.364, 0.302, 12.982], [7.151, 5.95, 8.394], [3.136, 3.356, 7.403], [2.898, 6.666, 16.909], [9.757, 3.975, 6.492], [4.985, 5.156, 13.564], [4.71, 3.02, 7.375], [6.349, 1.199, 10.562], [1.792, 4.047, 9.79], [0.182, 9.459, 6.454], [2.316, 7.725, 6.156], [6.136, 0.165, 8.123], [9.752, 8.157, 6.116], [8.655, 4.036, 7.68], [6.038, 0.501, 6.563], [2.134, 9.638, 11.349], [9.465, 2.635, 5.686], [1.154, 3.27, 11.15], [4.958, 1.707, 6.437], [1.26, 6.576, 5.737], [10.224, 6.617, 6.302], [3.612, 9.088, 11.027], [4.289, 1.61, 16.035], [6.033, 2.76, 10.292], [3.124, 4.299, 15.968], [5.891, 5.716, 7.405], [1.317, 1.88, 8.705], [0.708, 3.971, 7.209], [5.968, 10.347, 9.711], [5.44, 3.598, 13.258], [0.189, 0.71, 8.864], [9.818, 6.382, 7.873], [4.81, 7.676, 18.442], [0.458, 9.828, 8.03], [9.933, 0.17, 5.738], [7.496, 3.456, 10.203], [9.016, 1.282, 6.454], [0.748, 4.511, 16.8], [6.062, 6.858, 6.231], [10.469, 0.286, 10.396], [9.345, 1.273, 8.075], [4.539, 5.926, 8.297], [3.561, 7.696, 10.13], [2.402, 7.455, 7.766], [1.003, 1.96, 18.99], [9.585, 5.311, 5.563], [1.105, 0.382, 11.582], [4.659, 2.185, 18.641], [4.741, 8.423, 7.818], [4.352, 8.635, 12.413], [4.979, 1.14, 17.397], [5.104, 2.772, 8.92], [4.62, 9.314, 13.941], [5.697, 9.625, 5.74], [1.774, 3.389, 8.274], [10.034, 3.161, 10.964], [5.662, 4.224, 6.805], [6.818, 3.244, 13.965], [3.788, 7.325, 8.573], [6.876, 9.209, 10.4], [4.372, 4.498, 24.1], [7.872, 9.75, 24.118], [6.122, 1.833, 23.004], [7.872, 0.718, 22.726], [2.568, 7.112, 20.839], [6.196, 9.66, 14.067], [6.124, 8.456, 24.488], [4.373, 3.245, 22.515], [7.876, 8.5, 22.533], [4.092, 8.258, 15.085], [4.182, 2.674, 13.672], [6.12, 5.645, 24.533], [6.119, 0.399, 24.54], [10.023, 1.796, 20.952], [5.71, 1.883, 20.905], [7.738, 5.776, 20.404], [4.335, 8.094, 20.418], [1.228, 4.15, 14.735], [2.732, 4.003, 19.803], [4.372, 0.717, 22.718], [3.982, 6.027, 15.257], [0.74, 3.449, 20.22], [4.372, 9.752, 24.115], [0.872, 0.719, 22.719], [0.872, 4.499, 24.106], [4.717, 3.59, 20.293], [4.374, 8.497, 22.532], [0.691, 7.518, 19.841], [7.871, 4.497, 24.104], [6.156, 7.162, 20.926], [2.622, 0.402, 24.536], [1.899, 10.036, 16.166], [2.853, 9.762, 20.469], [2.341, 5.945, 14.037], [2.624, 7.088, 23.013], [9.619, 3.206, 24.479], [9.218, 4.402, 19.466], [9.453, 6.905, 20.898], [3.081, 8.763, 17.121], [8.6, 4.223, 14.49], [9.625, 8.458, 24.489], [4.27, 0.637, 20.117], [6.313, 4.527, 20.745], [10.362, 9.402, 20.011], [7.873, 5.973, 22.72], [9.621, 1.836, 23.008], [10.187, 5.542, 14.409], [9.624, 7.089, 23.014], [2.624, 5.646, 24.533], [9.817, 7.057, 18.119], [5.567, 9.704, 20.377], [8.406, 8.034, 12.576], [2.664, 1.768, 20.954], [2.623, 3.206, 24.471], [0.868, 3.246, 22.522], [9.623, 0.401, 24.54], [2.622, 1.835, 23.002], [7.872, 3.246, 22.518], [1.894, 1.945, 14.767], [9.622, 5.646, 24.534], [0.874, 5.97, 22.719], [8.501, 4.776, 16.44], [0.872, 8.496, 22.532], [2.598, 4.922, 17.893], [0.872, 9.753, 24.114], [6.123, 7.088, 23.012], [6.121, 3.204, 24.473], [1.006, 0.462, 20.355], [4.652, 5.061, 18.569], [4.105, 10.366, 18.027], [4.374, 5.971, 22.715], [2.622, 8.458, 24.486], [0.952, 5.425, 19.122], [8.374, 4.771, 12.441], [7.645, 9.646, 16.222], [7.914, 10.199, 12.483], [1.818, 8.406, 18.475], [5.653, 6.183, 16.375], [7.912, 9.721, 20.551], [3.651, 0.125, 13.942], [6.509, 0.727, 17.219], [1.835, 1.807, 11.342], [9.715, 5.268, 17.793], [0.091, 7.261, 13.066], [9.439, 0.467, 15.752], [0.088, 8.778, 14.644], [0.526, 0.035, 14.956], [6.977, 7.04, 11.378], [7.124, 6.24, 18.577], [3.208, 5.59, 12.015], [10.044, 3.001, 14.496]]}, "structure_after_r2SCAN": {"cell_angstrom": [10.5, 10.5, 30.0], "elements": "Si O O O O O Si Si Si O O Si O O O O Si O Si O O Si Si O O O Si O O Si O O Si Si O Si O Si O O Si Si Si O O O O O Si O O O O O O O O O Si O O O Si O Si O Si O O O Si O Hf Hf Hf O O O O O O O O O O O O Hf Hf Hf O O Hf Hf Hf O Hf Hf O Hf Hf O O O O O Hf O O O Hf Hf O Hf O O O Hf O Hf O O O O O O O O Hf O O O O O O Hf Hf Hf O Hf O O O O O O Pb Pb O O Pb O O O Ta Pb O O Ta Pb O Pb O", "tags": "1110001011101001010110000001010001111000110010010101001010110110100101012222112221122111111211222121212111221111211122122111122222122121222111221111111111111111111", "positions_angstrom": [[8.707, 4.108, 10.99], [9.072, 5.417, 10.064], [4.38, 10.144, 10.075], [1.648, 9.165, 5.838], [3.771, 7.743, 5.46], [7.476, 1.032, 6.101], [3.418, 1.594, 14.521], [8.667, 5.42, 8.514], [5.517, 6.265, 17.819], [1.492, 4.09, 12.42], [5.357, 3.496, 11.511], [5.131, 8.196, 6.247], [0.305, 0.264, 12.936], [7.151, 5.95, 8.394], [3.136, 3.356, 7.403], [2.816, 6.634, 16.775], [9.757, 3.975, 6.492], [4.936, 5.151, 13.465], [4.71, 3.02, 7.375], [6.356, 1.184, 10.557], [1.774, 4.041, 9.781], [0.182, 9.459, 6.454], [2.316, 7.725, 6.156], [6.136, 0.165, 8.123], [9.752, 8.157, 6.116], [8.655, 4.036, 7.68], [6.038, 0.501, 6.563], [2.123, 9.631, 11.315], [9.465, 2.635, 5.686], [1.126, 3.239, 11.124], [4.958, 1.707, 6.437], [1.26, 6.576, 5.737], [10.224, 6.617, 6.302], [3.604, 9.094, 11.005], [4.266, 1.624, 15.875], [6.05, 2.741, 10.264], [3.022, 4.281, 15.816], [5.891, 5.716, 7.405], [1.317, 1.88, 8.705], [0.708, 3.971, 7.209], [5.97, 10.332, 9.712], [5.386, 3.588, 13.186], [0.189, 0.71, 8.864], [9.818, 6.382, 7.873], [4.733, 7.681, 18.251], [0.458, 9.828, 8.03], [9.933, 0.17, 5.738], [7.51, 3.424, 10.118], [9.016, 1.282, 6.454], [0.643, 4.541, 16.663], [6.062, 6.858, 6.231], [10.446, 0.27, 10.379], [9.345, 1.273, 8.075], [4.539, 5.926, 8.297], [3.547, 7.698, 10.118], [2.402, 7.455, 7.766], [0.868, 2.037, 18.794], [9.585, 5.311, 5.563], [1.08, 0.359, 11.563], [4.535, 2.198, 18.472], [4.741, 8.423, 7.818], [4.355, 8.609, 12.366], [4.928, 1.162, 17.254], [5.104, 2.772, 8.92], [4.582, 9.308, 13.887], [5.697, 9.625, 5.74], [1.774, 3.389, 8.274], [10.009, 3.129, 10.938], [5.662, 4.224, 6.805], [6.739, 3.197, 13.916], [3.788, 7.325, 8.573], [6.85, 9.178, 10.393], [4.235, 4.469, 23.907], [7.736, 9.722, 23.925], [5.985, 1.805, 22.81], [7.735, 0.69, 22.532], [2.45, 7.093, 20.66], [6.152, 9.638, 14.049], [5.987, 8.428, 24.294], [4.236, 3.216, 22.322], [7.739, 8.471, 22.34], [4.018, 8.257, 15.003], [4.094, 2.68, 13.525], [5.983, 5.617, 24.339], [5.982, 0.371, 24.346], [9.891, 1.793, 20.754], [5.592, 1.866, 20.722], [7.606, 5.752, 20.255], [4.218, 8.074, 20.245], [1.148, 4.115, 14.638], [2.598, 4.027, 19.678], [4.235, 0.689, 22.525], [3.883, 6.011, 15.151], [0.586, 3.48, 20.067], [4.235, 9.724, 23.922], [0.735, 0.69, 22.526], [0.735, 4.471, 23.912], [4.593, 3.578, 20.137], [4.238, 8.469, 22.338], [0.581, 7.549, 19.709], [7.734, 4.469, 23.91], [6.021, 7.132, 20.736], [2.485, 0.374, 24.343], [1.902, 10.104, 16.103], [2.742, 9.737, 20.232], [2.274, 5.996, 13.895], [2.487, 7.059, 22.819], [9.482, 3.177, 24.285], [9.106, 4.417, 19.319], [9.331, 6.904, 20.712], [3.038, 8.732, 17.013], [8.529, 4.17, 14.416], [9.488, 8.43, 24.295], [4.169, 0.617, 19.944], [6.185, 4.504, 20.589], [10.266, 9.428, 19.823], [7.736, 5.945, 22.527], [9.484, 1.808, 22.814], [10.12, 5.487, 14.255], [9.487, 7.06, 22.82], [2.487, 5.618, 24.34], [9.69, 7.099, 17.935], [5.455, 9.679, 20.218], [8.357, 7.998, 12.605], [2.539, 1.745, 20.752], [2.486, 3.178, 24.278], [0.731, 3.217, 22.328], [9.486, 0.373, 24.347], [2.485, 1.806, 22.808], [7.735, 3.218, 22.325], [1.834, 1.914, 14.638], [9.485, 5.618, 24.34], [0.737, 5.942, 22.526], [8.396, 4.774, 16.309], [0.736, 8.468, 22.338], [2.472, 4.898, 17.772], [0.735, 9.724, 23.921], [5.986, 7.06, 22.818], [5.984, 3.176, 24.279], [0.889, 0.507, 20.143], [4.53, 5.075, 18.42], [4.094, 10.352, 17.85], [4.237, 5.942, 22.521], [2.485, 8.43, 24.292], [0.822, 5.45, 18.963], [8.27, 4.734, 12.373], [7.557, 9.614, 16.258], [7.891, 10.163, 12.522], [1.713, 8.346, 18.289], [5.576, 6.149, 16.217], [7.785, 9.725, 20.368], [3.619, 0.121, 13.812], [6.477, 0.807, 17.102], [1.811, 1.782, 11.318], [9.606, 5.309, 17.658], [0.086, 7.218, 12.964], [9.377, 0.325, 15.686], [0.214, 8.709, 14.558], [0.502, -0.014, 14.912], [6.902, 7.012, 11.46], [7.026, 6.21, 18.417], [3.173, 5.568, 11.919], [9.974, 2.945, 14.438]]}, "run_times": ["melt and quench of 2 cells with the learned potential PET-MAD, 64 runs (163 atoms): 2,686 to 6,185 s each on 4 vCPUs (AMD EPYC).", "r²SCAN relaxation, 128 runs (163 atoms): 104 to 767 s each on 16 vCPUs (AMD EPYC, Intel Xeon).", "HSE06 single point, 4 runs (163 atoms): 394 to 766 s each on 16 vCPUs (AMD EPYC, Intel Xeon)."]}